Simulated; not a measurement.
{"formula": "Sr3BiP", "space_group": "P2_1/c", "property": "relaxed structure and formation energy", "method": {"name": "r²SCAN+rVV10", "program": "dft"}, "notes": ["A learned potential took the relaxation's first steps, and DFT finished it. No distortion of lower symmetry was looked for, except any that an order of spins or orbitals brings, so the crystal may be unstable against one.", "The values with spin–orbit coupling rest on a further run, with no atom moved. All the others leave it out.", "The hull is built from a list of measured and predicted phases of these elements, in the same method. Most of those were relaxed by a learned potential and then loosely by DFT, which in a few left the potential's cell as it was.", "Without spin–orbit coupling, which lowers free atoms of Tl, Pb, Bi and Po, the cohesive energy is too high.", "A label such as Sr1 counts that element's sites, in the structure's order.", "Without spin–orbit coupling, the gap in r²SCAN+rVV10 of a compound of Pb, Bi or Po can be far wider than the real one, as it is in PbTe and Bi₂Te₃.", "With spin–orbit coupling a gap in r²SCAN+rVV10 is usually too narrow, so it needn't be nearer the real one than the gap without."], "structure": {"cell": {"a": 9.275, "b": 8.483, "c": 8.976, "beta": 99.44}, "sites": [["Sr", "4e", 0.0485, 0.0004, 0.2171], ["Sr", "4e", 0.2571, 0.6123, 0.078], ["Sr", "4e", 0.3673, 0.2044, 0.9795], ["Bi", "4e", 0.4104, 0.5657, 0.7637], ["P", "4e", 0.0597, 0.2178, 0.5089]], "relaxed_in": "r²SCAN+rVV10", "before_relaxation": {"source": "a calculated one from the Alexandria database", "space_group": "P2_1/c", "cell": {"a": 9.371, "b": 8.489, "c": 9.16, "beta": 99.5}, "sites": [["Sr", "4e", 0.0497, 0.007, 0.2141], ["Sr", "4e", 0.2535, 0.6128, 0.0744], ["Sr", "4e", 0.3673, 0.2024, 0.9794], ["Bi", "4e", 0.4115, 0.5662, 0.7654], ["P", "4e", 0.0606, 0.2185, 0.502]]}}, "values": {"formation_energy_eV_per_atom": -1.16, "energy_above_hull_meV_per_atom": 62, "cohesive_energy_eV_per_atom": 3.54, "band_gap_eV": 0.81, "gap_is_direct": false, "least_direct_gap_eV": 0.84, "density_g_per_cm3": 4.79, "volume_Å3_per_atom": 34.83, "magnetic_order": "none", "formation_energy_with_spin_orbit_eV_per_atom": -1.15, "band_gap_with_spin_orbit_eV": 0.58, "least_direct_gap_with_spin_orbit_eV": 0.7, "dimensions_of_bonding": 3, "is_polar": false, "nearest_neighbours_Å": {"Sr–P": 2.98, "Sr–Bi": 3.36}, "neighbours": {"Sr1": "4 P (1 at 3.05, 2 at 3.19 and 1 at 3.36 Å) and 1 Bi at 3.36 Å [SrP₄, all to one side, with angles of 72 to 158°]", "Sr2": "2 P at 3.05 and 3.35 Å and 3 Bi (1 at 3.38, 1 at 3.39 and 1 at 3.52 Å)", "Sr3": "1 P at 2.98 Å and 4 Bi at 3.40 to 3.68 Å", "Bi": "8 Sr at 3.36 to 3.68 Å", "P": "7 Sr at 2.98 to 3.36 Å"}, "shortest_distances_of_other_pairs_Å": {"Sr–Sr": 3.62}, "lowest_mixture_of_other_formulas": [{"formula": "Sr5BiP2", "space_group": "I4/mcm", "share_of_atoms": 0.571, "formation_energy_eV_per_atom": -1.216, "structure_is_by_analogy": true}, {"formula": "Sr4Bi3", "space_group": "Pbam", "share_of_atoms": 0.3, "formation_energy_eV_per_atom": -1.121, "structure_is_by_analogy": true}, {"formula": "Sr5P4", "space_group": "Cmce", "share_of_atoms": 0.129, "formation_energy_eV_per_atom": -1.302, "structure_is_by_analogy": true}], "energy_above_that_mixture_meV_per_atom": 39}, "notes_on_the_results": {"notes": ["Through its 4 P, Sr1 shares edges with 6 Sr, and corners with 12 Sr (Sr–P–Sr 82 to 163°). Through its 2 P, Sr2 shares edges with 3 Sr, and corners with 6 Sr (Sr–P–Sr 72 to 160°). Through its 1 P, Sr3 shares corners with 6 Sr (Sr–P–Sr 72 to 160°). That count leaves out Bi.", "The formation energy is relative to fcc Sr (ferromagnetic in r²SCAN+rVV10, unlike the real metal; the moments lower that metal by about 8 meV per Sr atom), rhombohedral Bi and black P (measured enthalpies usually start from red P or else from white P, which lies higher).", "The crystal lies 62 meV per atom above another structure of this formula, one built by analogy with a form of Ca₃BiP, in space group Pnma. That structure has a formation energy of −1.222 eV per atom and 36.7 Å³ per atom, and is listed with 20 atoms in its primitive cell. On its own mesh of k-points, that structure's gap is 1.1 eV in r²SCAN+rVV10.", "The Sr₄Bi₃ in the mixture lies 22 meV per atom below a measured form, which is in space group I-43d (COD 4344124).", "The relaxed crystal is itself among the listed phases, one from Alexandria.", "No moments survive from a start with parallel spins.", "The band gap is indirect, from a point near k = (0.25, 0, −0.22) to Γ. At their nearest, the two edges' k-points lie 0.21 Å⁻¹ apart. The least direct gap lies at Γ. Here k is in the reciprocal axes of the conventional cell.", "Spin–orbit coupling changes the gap by at most a third, and on average narrows the direct gaps by under a third of the least one, so the bands are taken not to be inverted by it."], "on_the_method": {"known_error": "On compounds with a large volume per atom in our tests, it missed measured formation enthalpies by 0.06 eV per atom and volumes by 1.7% on average. Its competing phases and elements may have used any of our builds. Put on one zero, their energies agreed within 0.13 meV per atom in nine of ten, but about one magnetic run in fifty ended in another state."}}, "run_times": {"relaxation_and_ground_state": ["The learned potential PET-MAD, first guess at the structure, which DFT may not use (20 atoms): 10 s on 4 vCPUs (Intel Xeon).", "r²SCAN+rVV10 single point, 3 runs (20 atoms): from 11 s (16 k-points, spin-polarised) to 14 s (3×3×3 k-mesh) on 16 vCPUs, summing to 38 s.", "r²SCAN+rVV10 relaxation (20 atoms, 36 k-points, 7 steps): 18 s on 16 vCPUs (AMD EPYC).", "r²SCAN+rVV10 single point with band energies, 3 runs (20 atoms, 36 k-points): from 9 s (bands at 15 k-points) to 45 s (bands at 89 k-points) on 16 vCPUs, summing to 66 s.", "r²SCAN+rVV10+SOC single point with band energies, 2 runs (20 atoms, 3×3×3 k-mesh): 21 s (bands at 11 k-points) and 49 s (with a search for the band edges over many further k-points) on 16 vCPUs.", "Together these used 52 vCPU-minutes."]}}